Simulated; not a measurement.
{"material": "amorphous SiO₂/largely crystalline HfO₂ with an oxide layer of 75% Na and 25% Ta", "family": "dipole layers between amorphous silica and largely crystalline hafnia", "design": {"dopant": "Na", "codopant": "Ta", "share": 25}, "added_cations_1e14_per_cm2": {"Na": 5.44, "Ta": 1.81}, "method": "Learned potentials made this structure. NEP89 quenched the two films, and PET-MAD relaxed them, and then, with every mass set to 25 u, melted the middle of the stack at 5000 K, held it at 3200 K for 4.5 ps, cooled it to 1400 K in 9 ps and then to 100 K, and relaxed it. r²SCAN at 500 eV (PAW, Γ point, dipole correction) then relaxed it for up to 12 steps, towards 0.12 eV/Å. Atoms tagged 0 stayed where the potentials put them, and those tagged 2 moved as one body. The undoped stacks' and crystalline oxides' values were calculated beforehand in the DFT code, with the same PAW files. A threshold shift is the vacuum step of a blank, which is the same stack with a layer of HfO₂, less this stack's.", "check_against_measurements": "This method missed its check: for six elements, differences between mean shifts were 0.32 V off, where 0.25 was allowed and predicting no change gives 0.44. That supports a large change's direction, and not its size. The other quantities are unchecked. No measured shift was compared for Na.", "limits": "There is no silicon channel, gate metal or fixed charge, and the layer was put at the interface by hand. The potentials have no explicit long-range electrostatics. PET-MAD's energies favour large dipoles more than r²SCAN's do, so it probably exaggerates differences between layers. The slab's free faces can set its gap. The melt's height is fixed by an assumed volume for each oxide, which the added thickness mostly repeats.", "note": "This is one small glass. Its step scatters from glass to glass by 0.6 to 1.2 V, depending on the layer, so only the mean of many is a prediction. A state's shares are as the DFT code divides it among the atoms, and another division would give other shares.", "zero_of_the_shifts": "The blank only adds HfO₂ to HfO₂, which should shift nothing, yet its vacuum step lies 0.26 ± 0.05 V from that of the stack with no layer, for an unknown cause. So the zero of these shifts is unsure by about that much, and those from the blank were mostly more negative than the measured ones.", "threshold_shift_of_all_cells_V": {"mean": -1.334, "standard_error": 0.088, "cells": 127, "mean_from_the_stack_with_no_layer": -1.066}, "r2SCAN": {"vacuum_step_hafnia_less_silica_eV": -0.842, "slab_gap_eV": 3.634, "highest_filled_state_shares": {"O": 0.92, "Si": 0.0, "Hf": 0.07, "Na": 0.01, "Ta": 0.0}, "lowest_empty_state_shares": {"O": 0.39, "Si": 0.0, "Hf": 0.6, "Na": 0.0, "Ta": 0.0}, "threshold_shift_V": 0.074, "largest_force_left_eV_per_angstrom": 0.096, "dopants": {"Na": {"effective_coordination_number": 4.33, "oxygen_bond_angstrom": 2.36, "share_of_its_oxygens_on_Si": 0.7, "share_of_its_oxygens_on_Hf": 0.52}, "Ta": {"effective_coordination_number": 4.45, "oxygen_bond_angstrom": 1.922, "share_of_its_oxygens_on_Si": 0.22, "share_of_its_oxygens_on_Hf": 0.67}}, "Si_O_Si_bridges": 42, "oxygens_on_one_Si": 12, "O_O_bonds": 0}, "structure_from_the_learned_potentials": {"cell_angstrom": [10.5, 10.5, 29.0], "elements": "O Si Si O O Si Si O O Si O O O O O O Si Si O O O O O Si O O O O O Si O O Si Si Si O O O O O Si O Si O O Si O Si O O O O O O Si Si Si O Si O Si O O O O O Si Si Si O O O O O Hf O O O O O Hf O Hf O Hf O O O O Hf O O O O O Hf O Hf Hf O Hf O O Hf Hf O O O O Hf O O Hf O O Hf Hf O Hf Hf O Hf Hf O O O Hf O O O O Hf O Hf O O Hf Hf O O O O O O O Na O O Ta Na Na Na Na O O O O Ta O Na", "tags": "1000100101101101111100110000111110100111001011001001100111001011001001112222122121212212112222211222212112121122122112121111112121122112221111111111111111111111", "positions_angstrom": [[0.676, 3.923, 10.597], [0.858, 0.258, 6.754], [0.683, 7.931, 6.406], [0.767, 7.976, 8.036], [6.898, 0.26, 13.752], [5.648, 7.048, 6.66], [1.409, 3.101, 6.819], [4.354, 7.109, 12.412], [6.904, 7.275, 5.608], [2.963, 5.045, 14.924], [10.426, 9.711, 12.264], [8.52, 2.298, 8.281], [4.422, 4.523, 15.51], [5.308, 10.453, 11.832], [2.857, 6.079, 8.125], [2.429, 10.358, 12.798], [2.789, 6.642, 12.369], [5.322, 0.525, 13.433], [9.215, 7.671, 11.259], [1.789, 9.031, 10.482], [10.346, 3.455, 6.56], [1.143, 9.414, 5.872], [9.506, 2.98, 15.79], [9.352, 9.255, 11.144], [4.306, 6.373, 6.004], [8.108, 4.556, 7.06], [7.948, 8.412, 7.692], [8.141, 2.042, 5.808], [8.032, 10.133, 11.421], [7.73, 2.618, 9.656], [9.08, 5.14, 11.723], [2.392, 6.316, 10.814], [5.424, 6.064, 11.72], [8.178, 8.204, 6.072], [6.586, 0.024, 10.85], [1.36, 10.481, 8.276], [1.685, 6.778, 5.878], [2.445, 1.928, 10.832], [6.238, 9.471, 9.659], [1.764, 7.792, 12.833], [8.206, 0.493, 6.362], [6.148, 6.028, 7.808], [9.887, 3.738, 11.541], [6.993, 0.261, 7.456], [1.901, 3.818, 15.254], [1.514, 9.271, 12.164], [1.627, 2.932, 8.406], [8.802, 3.104, 6.885], [9.901, 9.554, 9.658], [5.395, 8.51, 7.39], [6.852, 3.969, 9.311], [8.838, 2.721, 10.81], [5.453, 4.686, 12.522], [9.749, 0.4, 6.876], [2.838, 5.842, 6.531], [1.96, 3.127, 9.966], [8.356, 6.359, 10.962], [6.904, 6.697, 11.563], [6.639, 9.308, 8.125], [1.596, 1.596, 6.186], [1.643, 2.888, 16.558], [2.412, 4.269, 6.246], [4.867, 6.024, 10.145], [6.635, 1.525, 10.181], [9.667, 7.594, 5.882], [8.064, 9.692, 5.367], [3.354, 5.699, 9.655], [0.899, 9.18, 9.127], [7.376, 5.182, 8.377], [8.329, 6.053, 9.354], [10.274, 3.238, 13.025], [3.27, 4.108, 9.84], [4.542, 6.61, 21.822], [4.212, 8.36, 23.633], [3.063, 10.11, 23.207], [7.021, 4.86, 23.586], [8.105, 7.463, 18.555], [9.465, 8.363, 23.63], [7.063, 10.114, 21.627], [0.867, 1.537, 20.027], [0.4, 1.36, 22.1], [3.134, 5.061, 19.184], [5.656, 4.86, 22.108], [0.551, 3.199, 17.772], [3.066, 3.11, 23.204], [1.768, 4.866, 23.583], [1.203, 1.426, 16.099], [7.069, 6.604, 21.625], [4.85, 2.081, 13.24], [7.479, 6.698, 16.472], [4.539, 3.11, 21.814], [4.538, 10.113, 21.822], [9.79, 6.614, 21.817], [1.767, 1.36, 23.573], [9.464, 4.866, 23.633], [1.526, 10.146, 19.436], [3.105, 8.627, 19.267], [8.319, 6.611, 23.21], [5.654, 1.363, 22.112], [9.462, 1.356, 23.628], [8.318, 3.112, 23.215], [5.607, 10.216, 17.524], [1.814, 3.114, 21.62], [1.732, 3.322, 19.453], [4.539, 4.606, 17.74], [7.07, 3.111, 21.629], [2.965, 3.113, 17.539], [9.79, 3.114, 21.825], [3.19, 0.652, 18.963], [6.641, 10.388, 15.751], [9.784, 10.111, 21.812], [7.023, 8.36, 23.579], [9.699, 6.238, 18.874], [1.814, 10.108, 21.62], [1.818, 6.61, 21.62], [7.072, 3.053, 19.448], [6.633, 6.573, 19.555], [4.208, 1.365, 23.633], [4.902, 10.143, 19.296], [3.066, 6.61, 23.208], [0.562, 4.911, 19.975], [5.983, 3.451, 14.314], [2.213, 6.906, 19.561], [5.835, 6.211, 17.632], [1.048, 6.642, 17.988], [8.559, 2.072, 18.504], [0.405, 4.865, 22.106], [7.142, 8.382, 15.691], [1.771, 8.362, 23.577], [4.668, 10.336, 14.745], [0.508, 8.601, 15.562], [8.317, 10.11, 23.209], [7.02, 1.365, 23.588], [0.61, 6.822, 15.898], [5.685, 8.305, 19.989], [4.21, 4.856, 23.628], [0.404, 8.364, 22.102], [5.652, 8.362, 22.108], [8.207, 4.947, 19.353], [2.598, 6.333, 15.782], [5.709, 4.802, 19.976], [5.851, 1.356, 19.991], [9.372, 6.072, 16.909], [2.714, 5.318, 13.335], [8.596, 0.431, 16.133], [4.321, 1.454, 16.808], [7.756, 3.195, 13.48], [6.188, 2.014, 15.608], [9.742, 1.401, 17.182], [4.768, 2.98, 11.142], [8.986, 0.987, 13.575], [3.442, 0.06, 10.594], [2.039, 2.096, 13.075], [0.553, 8.183, 19.984], [10.172, 5.708, 14.452], [7.411, 5.093, 15.177], [5.802, 3.216, 17.944], [9.095, 4.159, 14.472], [0.13, 10.493, 18.064], [2.291, 9.862, 15.071]]}, "structure_after_r2SCAN": {"cell_angstrom": [10.5, 10.5, 29.0], "elements": "O Si Si O O Si Si O O Si O O O O O O Si Si O O O O O Si O O O O O Si O O Si Si Si O O O O O Si O Si O O Si O Si O O O O O O Si Si Si O Si O Si O O O O O Si Si Si O O O O O Hf O O O O O Hf O Hf O Hf O O O O Hf O O O O O Hf O Hf Hf O Hf O O Hf Hf O O O O Hf O O Hf O O Hf Hf O Hf Hf O Hf Hf O O O Hf O O O O Hf O Hf O O Hf Hf O O O O O O O Na O O Ta Na Na Na Na O O O O Ta O Na", "tags": "1000100101101101111100110000111110100111001011001001100111001011001001112222122121212212112222211222212112121122122112121111112121122112221111111111111111111111", "positions_angstrom": [[0.688, 3.986, 10.569], [0.858, 0.258, 6.754], [0.683, 7.931, 6.406], [0.767, 7.976, 8.036], [6.902, 0.456, 13.692], [5.648, 7.048, 6.66], [1.409, 3.101, 6.819], [4.369, 7.211, 12.344], [6.904, 7.275, 5.608], [2.958, 5.17, 14.868], [10.436, 9.761, 12.247], [8.52, 2.298, 8.281], [4.424, 4.693, 15.451], [5.299, 10.516, 11.809], [2.857, 6.079, 8.125], [2.448, 10.421, 12.766], [2.809, 6.723, 12.316], [5.32, 0.658, 13.378], [9.265, 7.687, 11.236], [1.792, 9.061, 10.479], [10.346, 3.455, 6.56], [1.143, 9.414, 5.872], [9.464, 3.197, 15.718], [9.37, 9.276, 11.135], [4.306, 6.373, 6.004], [8.108, 4.556, 7.06], [7.948, 8.412, 7.692], [8.141, 2.042, 5.808], [8.03, 10.113, 11.418], [7.749, 2.633, 9.659], [9.078, 5.175, 11.711], [2.397, 6.377, 10.775], [5.432, 6.157, 11.657], [8.178, 8.204, 6.072], [6.593, 0.035, 10.851], [1.36, 10.481, 8.276], [1.685, 6.778, 5.878], [2.45, 1.971, 10.828], [6.241, 9.483, 9.658], [1.778, 7.848, 12.814], [8.206, 0.493, 6.362], [6.148, 6.028, 7.808], [9.907, 3.784, 11.518], [6.993, 0.261, 7.456], [1.913, 3.933, 15.168], [1.52, 9.329, 12.163], [1.627, 2.932, 8.406], [8.802, 3.104, 6.885], [9.901, 9.579, 9.644], [5.395, 8.51, 7.39], [6.852, 3.969, 9.311], [8.872, 2.751, 10.794], [5.441, 4.777, 12.446], [9.749, 0.4, 6.876], [2.838, 5.842, 6.531], [1.968, 3.167, 9.957], [8.376, 6.4, 10.935], [6.922, 6.769, 11.514], [6.639, 9.308, 8.125], [1.596, 1.596, 6.186], [1.596, 3.118, 16.534], [2.412, 4.269, 6.246], [4.874, 6.093, 10.094], [6.672, 1.532, 10.181], [9.667, 7.594, 5.882], [8.064, 9.692, 5.367], [3.361, 5.732, 9.641], [0.899, 9.18, 9.127], [7.376, 5.182, 8.377], [8.344, 6.054, 9.338], [10.291, 3.305, 13.004], [3.282, 4.143, 9.831], [4.454, 6.97, 21.719], [4.123, 8.72, 23.53], [2.975, 10.47, 23.104], [6.932, 5.22, 23.483], [8.032, 7.781, 18.419], [9.376, 8.723, 23.527], [6.975, 10.474, 21.524], [0.82, 1.881, 19.922], [0.311, 1.72, 21.997], [3.041, 5.398, 19.119], [5.568, 5.22, 22.005], [0.479, 3.525, 17.69], [2.978, 3.47, 23.101], [1.68, 5.226, 23.48], [1.142, 1.642, 16.137], [6.981, 6.964, 21.522], [4.828, 2.205, 13.182], [7.404, 6.909, 16.341], [4.451, 3.47, 21.711], [4.449, 10.473, 21.719], [9.702, 6.974, 21.714], [1.679, 1.72, 23.47], [9.376, 5.226, 23.53], [1.463, 10.48, 19.349], [3.043, 8.934, 19.219], [8.231, 6.971, 23.107], [5.566, 1.722, 22.008], [9.374, 1.716, 23.525], [8.229, 3.471, 23.112], [5.582, 10.478, 17.467], [1.726, 3.474, 21.517], [1.649, 3.695, 19.366], [4.475, 4.926, 17.696], [6.981, 3.471, 21.526], [2.903, 3.41, 17.518], [9.702, 3.474, 21.722], [3.124, 0.927, 18.794], [6.617, 10.59, 15.701], [9.695, 10.47, 21.709], [6.934, 8.72, 23.476], [9.628, 6.583, 18.728], [1.726, 10.468, 21.517], [1.73, 6.97, 21.517], [7.004, 3.388, 19.345], [6.566, 6.919, 19.434], [4.12, 1.725, 23.53], [4.837, 10.465, 19.22], [2.978, 6.969, 23.105], [0.47, 5.278, 19.871], [5.967, 3.604, 14.25], [2.117, 7.24, 19.467], [5.753, 6.524, 17.516], [0.983, 6.976, 17.862], [8.477, 2.381, 18.426], [0.316, 5.224, 22.003], [7.103, 8.585, 15.557], [1.682, 8.722, 23.474], [4.673, 10.47, 14.691], [0.565, 8.812, 15.377], [8.229, 10.47, 23.106], [6.932, 1.725, 23.485], [0.591, 7.046, 15.772], [5.621, 8.638, 19.894], [4.122, 5.216, 23.524], [0.315, 8.724, 21.999], [5.564, 8.722, 22.005], [8.118, 5.285, 19.228], [2.566, 6.451, 15.727], [5.614, 5.149, 19.857], [5.754, 1.714, 19.891], [9.314, 6.373, 16.773], [2.745, 5.404, 13.274], [8.564, 0.652, 16.076], [4.318, 1.77, 16.789], [7.734, 3.337, 13.412], [6.154, 2.19, 15.557], [9.667, 1.653, 17.135], [4.795, 3.033, 11.088], [9.008, 1.14, 13.543], [3.437, 0.102, 10.559], [2.09, 2.173, 13.059], [0.469, 8.515, 19.883], [10.178, 5.866, 14.345], [7.388, 5.277, 15.073], [5.759, 3.55, 17.83], [9.072, 4.338, 14.367], [0.001, 10.739, 18.044], [2.401, 10.02, 15.054]]}, "run_times": ["melt and quench of 2 cells with the learned potential PET-MAD, 64 runs (160 atoms): 1,994 to 6,026 s each on 4 vCPUs (AMD EPYC, Intel Xeon).", "r²SCAN relaxation, 127 runs (160 atoms): 106 to 1,113 s each on 16 vCPUs (AMD EPYC, Intel Xeon).", "HSE06 single point, 4 runs (160 atoms): 590 to 739 s each on 16 vCPUs (AMD EPYC, Intel Xeon)."]}